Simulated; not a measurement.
{"material": "amorphous La₀.₇Al₀.₃O₁.₅ on Ge", "family": "amorphous insulators on silicon, germanium and other cubic channels", "design": {"channel": "Ge", "host": "La", "guest": "Al", "share": 0.3, "nitrogen": 0}, "what": "one cell of amorphous La₀.₇Al₀.₃O₁.₅", "formula": "Al12La28O60", "method": "Quenched from the melt with the learned potential PET-MAD, which also gave the vibrations, and relaxed with its cell in r²SCAN (our DFT code). The gap with vibrations is from one snapshot, so its difference from the gap at rest is noisy. A gap is at Γ. It passes over one filled level for every 20 anions, and up to as many empty ones that are spread over fewer than ten atoms. The optical permittivity is from r²SCAN in VASP.", "check_against_measurements": {"summary": "This method failed its check, against internal photoemission from one group on 12 channels and photoemission from seven groups on silicon. Between channels, a change in the insulator's conduction edge over the channel's valence edge was 0.68 eV off (root mean square), where 0.5 was allowed and predicting no change gives 0.70. A change of insulator was 0.69 eV off for electrons, against 0.64, and 0.87 for holes, against 0.92. Without silica, both were about twice as far off as predicting no change. Against internal photoemission, the conduction edges of insulators other than silica lay 0.5 eV too low on silicon, on average, and 0.5 eV too high on germanium. Barriers for holes were 0.7 eV too high on average, and Al₂O₃'s and HfO₂'s on silicon 0.9 to 2.3 eV too high. Nine of the alloy channels weren't compared, SiGe among them. The channel's gap, which the barrier for electrons subtracts, is unchecked, as are the density, the permittivity and the bonds.", "properties": {}}, "caveats": ["By our own rule, a cell is partly crystallised if its cations' strongest Bragg peak is over half a perfect crystal's. Glassy ones have 0.15 to 0.4 of it, and some lie between.", "The hybrid's gaps of these glasses can miss those of real films by about 2 eV either way. Silica's is 9.9 eV against a measured 8.9 (Afanas'ev and Stesmans, 2000)."], "quench_ps": 13.8, "partly_crystallised": false, "density_g_cm3": 5.592, "optical_permittivity_zz": 3.9, "gap_ev": {"r2scan": 4.242, "hse06": 5.269, "dielectric_dependent_pbe0": 6.067, "dielectric_dependent_pbe0_with_vibrations": 5.41}, "cations": {"Al": {"anions_around": 4.083, "median_bond_angstrom": 1.768}, "La": {"anions_around": 6.857, "median_bond_angstrom": 2.497}}, "largest_force_left_ev_angstrom": 0.041, "structure_from_learned_potential": {"lattice_angstrom": [[11.582, 0.0, 0.0], [0.0, 11.582, 0.0], [0.0, 0.0, 11.582]], "sites_fractional": [["O", 0.8549, 0.9796, 0.0867], ["Al", 0.7048, 0.4432, 0.4449], ["La", 0.7929, 0.6731, 0.2145], ["O", 0.3779, 0.7677, 0.1402], ["Al", 0.3772, 0.8719, 0.024], ["O", 0.6747, 0.1558, 0.055], ["La", 0.4383, 0.2373, 0.6606], ["Al", 0.5142, 0.0037, 0.4383], ["O", 0.9289, 0.8434, 0.8518], ["La", 0.7555, 0.29, 0.6955], ["La", 0.3189, 0.3967, 0.1265], ["O", 0.6452, 0.9593, 0.5125], ["O", 0.285, 0.2196, 0.9866], ["O", 0.2296, 0.1995, 0.6985], ["O", 0.0083, 0.4871, 0.4697], ["La", 0.9819, 0.1156, 0.2349], ["O", 0.419, 0.8989, 0.3838], ["O", 0.6008, 0.5555, 0.8605], ["La", 0.0787, 0.7188, 0.7824], ["O", 0.7921, 0.5498, 0.3714], ["O", 0.2012, 0.1889, 0.2051], ["La", 0.5009, 0.6297, 0.0325], ["O", 0.8394, 0.3228, 0.9041], ["O", 0.4266, 0.0843, 0.8048], ["O", 0.8792, 0.2769, 0.1848], ["O", 0.0587, 0.715, 0.577], ["O", 0.245, 0.3899, 0.5572], ["O", 0.4059, 0.4354, 0.779], ["O", 0.5105, 0.3831, 0.0126], ["La", 0.7348, 0.1569, 0.4212], ["La", 0.0155, 0.8622, 0.3974], ["La", 0.7669, 0.6968, 0.8737], ["O", 0.4294, 0.7984, 0.9033], ["O", 0.0038, 0.0889, 0.7773], ["O", 0.0619, 0.0002, 0.5621], ["O", 0.8571, 0.0139, 0.3396], ["La", 0.987, 0.4373, 0.2482], ["O", 0.7131, 0.4879, 0.6046], ["La", 0.5632, 0.9543, 0.7145], ["La", 0.4718, 0.7065, 0.3478], ["O", 0.0578, 0.113, 0.0161], ["O", 0.2407, 0.0596, 0.4072], ["O", 0.4348, 0.052, 0.5604], ["La", 0.2021, 0.0648, 0.8469], ["Al", 0.1536, 0.219, 0.0633], ["O", 0.8202, 0.3385, 0.4827], ["La", 0.1931, 0.5873, 0.4816], ["La", 0.9832, 0.46, 0.9312], ["Al", 0.0111, 0.1282, 0.6301], ["O", 0.3783, 0.6384, 0.5003], ["La", 0.5297, 0.6028, 0.6276], ["La", 0.6634, 0.9724, 0.1636], ["O", 0.0706, 0.6716, 0.9876], ["La", 0.8692, 0.6135, 0.5629], ["O", 0.6704, 0.8176, 0.3009], ["O", 0.494, 0.5313, 0.2156], ["La", 0.0166, 0.8746, 0.046], ["La", 0.1813, 0.6849, 0.1677], ["O", 0.4646, 0.9862, 0.0736], ["O", 0.2804, 0.6452, 0.7675], ["O", 0.2263, 0.8776, 0.7568], ["O", 0.399, 0.3278, 0.3005], ["La", 0.4902, 0.1668, 0.9703], ["Al", 0.5312, 0.4198, 0.8648], ["O", 0.6175, 0.22, 0.5763], ["O", 0.8624, 0.1302, 0.5902], ["Al", 0.6997, 0.8301, 0.4508], ["O", 0.857, 0.5092, 0.0962], ["La", 0.2398, 0.2523, 0.3996], ["Al", 0.2863, 0.5102, 0.8371], ["La", 0.2894, 0.9886, 0.2337], ["Al", 0.5178, 0.4172, 0.3196], ["Al", 0.3439, 0.7821, 0.7789], ["La", 0.7179, 0.3491, 0.1043], ["O", 0.1879, 0.5114, 0.2633], ["O", 0.6152, 0.7147, 0.4967], ["O", 0.675, 0.7336, 0.0557], ["O", 0.2331, 0.9179, 0.0174], ["Al", 0.1689, 0.3364, 0.6766], ["O", 0.5728, 0.0752, 0.3191], ["O", 0.0945, 0.9441, 0.2224], ["La", 0.8573, 0.1213, 0.9358], ["O", 0.103, 0.3635, 0.0737], ["O", 0.8422, 0.807, 0.4954], ["O", 0.0348, 0.2717, 0.3762], ["O", 0.6574, 0.3531, 0.3096], ["Al", 0.9701, 0.3432, 0.4928], ["O", 0.3104, 0.5406, 0.986], ["O", 0.7048, 0.7992, 0.7278], ["O", 0.1577, 0.4354, 0.7938], ["O", 0.7336, 0.0541, 0.7901], ["La", 0.8578, 0.9385, 0.6801], ["O", 0.582, 0.2904, 0.8066], ["O", 0.0301, 0.2862, 0.622], ["La", 0.274, 0.9181, 0.5438], ["O", 0.9809, 0.7306, 0.2249], ["O", 0.4334, 0.8104, 0.663], ["O", 0.2019, 0.7665, 0.3625], ["O", 0.9148, 0.5895, 0.7777], ["O", 0.5505, 0.4805, 0.4519]]}, "structure_after_r2scan": {"lattice_angstrom": [[11.256, 0.071, 0.241], [0.071, 11.585, 0.109], [0.241, 0.109, 11.785]], "sites_fractional": [["O", 0.8701, 0.9622, 0.0626], ["Al", 0.6853, 0.4344, 0.4718], ["La", 0.7911, 0.6417, 0.2316], ["O", 0.3872, 0.7715, 0.1301], ["Al", 0.4068, 0.8746, 0.0128], ["O", 0.687, 0.1512, 0.0514], ["La", 0.4363, 0.2674, 0.6471], ["Al", 0.5041, 0.0284, 0.4129], ["O", 0.9371, 0.8335, 0.8174], ["La", 0.7585, 0.2757, 0.6992], ["La", 0.3328, 0.3811, 0.1329], ["O", 0.6262, 0.9646, 0.4904], ["O", 0.305, 0.2106, 0.0141], ["O", 0.2463, 0.2567, 0.7598], ["O", 0.0064, 0.5347, 0.5527], ["La", 0.9857, 0.0644, 0.2108], ["O", 0.4108, 0.9149, 0.3711], ["O", 0.6108, 0.5628, 0.8747], ["La", 0.0801, 0.6917, 0.7424], ["O", 0.7586, 0.5532, 0.403], ["O", 0.1573, 0.2093, 0.213], ["La", 0.5129, 0.6206, 0.0456], ["O", 0.8424, 0.3137, 0.8937], ["O", 0.4312, 0.0896, 0.7847], ["O", 0.8703, 0.2376, 0.2317], ["O", 0.0698, 0.8139, 0.5726], ["O", 0.255, 0.3855, 0.5658], ["O", 0.4129, 0.453, 0.7904], ["O", 0.5253, 0.3813, 0.0162], ["La", 0.7532, 0.157, 0.4147], ["La", 0.018, 0.8186, 0.3736], ["La", 0.762, 0.7247, 0.8767], ["O", 0.4507, 0.8004, 0.8917], ["O", 0.0095, 0.0824, 0.7724], ["O", 0.1641, 0.1033, 0.5858], ["O", 0.8427, 0.9895, 0.3191], ["La", 0.0054, 0.3966, 0.2334], ["O", 0.6781, 0.4781, 0.6246], ["La", 0.5728, 0.9719, 0.6898], ["La", 0.4539, 0.7131, 0.3489], ["O", 0.0688, 0.1132, 0.0073], ["O", 0.1467, 0.0004, 0.3664], ["O", 0.3998, 0.1033, 0.5016], ["La", 0.2212, 0.0814, 0.8367], ["Al", 0.1551, 0.2206, 0.0617], ["O", 0.825, 0.3506, 0.5046], ["La", 0.1927, 0.5444, 0.4394], ["La", 0.9617, 0.4623, 0.9276], ["Al", 0.0289, 0.1546, 0.6414], ["O", 0.3453, 0.6452, 0.506], ["La", 0.4851, 0.6072, 0.6348], ["La", 0.6793, 0.9603, 0.1652], ["O", 0.0622, 0.6774, 0.9697], ["La", 0.8089, 0.6268, 0.5882], ["O", 0.6571, 0.8005, 0.3006], ["O", 0.4985, 0.5219, 0.2369], ["La", 0.0532, 0.8796, 0.9742], ["La", 0.1729, 0.6646, 0.1411], ["O", 0.5033, 0.9787, 0.0566], ["O", 0.297, 0.6577, 0.7757], ["O", 0.2032, 0.8751, 0.7839], ["O", 0.3853, 0.3179, 0.3161], ["La", 0.5073, 0.1596, 0.9549], ["Al", 0.5436, 0.4265, 0.8684], ["O", 0.6249, 0.1953, 0.5834], ["O", 0.8997, 0.123, 0.5697], ["Al", 0.6844, 0.8291, 0.4439], ["O", 0.8467, 0.4749, 0.1149], ["La", 0.2281, 0.2096, 0.4127], ["Al", 0.2888, 0.5259, 0.8529], ["La", 0.2743, 0.9428, 0.2212], ["Al", 0.5037, 0.4071, 0.3439], ["Al", 0.3411, 0.8014, 0.7885], ["La", 0.7077, 0.324, 0.1376], ["O", 0.2001, 0.4935, 0.2437], ["O", 0.5956, 0.7188, 0.5084], ["O", 0.6858, 0.7221, 0.0677], ["O", 0.265, 0.9371, 0.0058], ["Al", 0.1694, 0.3657, 0.6931], ["O", 0.5896, 0.0912, 0.3017], ["O", 0.0863, 0.8694, 0.1725], ["La", 0.8606, 0.1149, 0.926], ["O", 0.1005, 0.3634, 0.0499], ["O", 0.8319, 0.8041, 0.4829], ["O", 0.0669, 0.3473, 0.4151], ["O", 0.6515, 0.3466, 0.3404], ["Al", 0.9726, 0.3885, 0.528], ["O", 0.3102, 0.5444, 0.9994], ["O", 0.7155, 0.8078, 0.7087], ["O", 0.1517, 0.4779, 0.7951], ["O", 0.7379, 0.0596, 0.7798], ["La", 0.8826, 0.9336, 0.6579], ["O", 0.5811, 0.2958, 0.8037], ["O", 0.0243, 0.3114, 0.653], ["La", 0.2541, 0.9213, 0.545], ["O", 0.9918, 0.6418, 0.2682], ["O", 0.4126, 0.8433, 0.66], ["O", 0.2248, 0.7455, 0.3276], ["O", 0.8933, 0.5947, 0.7844], ["O", 0.5175, 0.4528, 0.483]]}, "run_times": ["r²SCAN and HSE06 on the channel's crystal in our DFT code (8 atoms): 44 s on 16 vCPUs (Intel Xeon).", "melt, quench and vibrations of the glass with PET-MAD, 6 runs (100 atoms): 1,392 to 1,941 s each on 4 vCPUs (AMD EPYC).", "r²SCAN relaxation of the glass in our DFT code, 6 runs (100 atoms): 110 to 1,092 s each on 16 vCPUs (AMD EPYC, Intel Xeon).", "levels of the glass in our DFT code, once with HSE06 and twice with dielectric-dependent PBE0, 6 runs (100 atoms): 223 to 820 s each on 16 vCPUs (AMD EPYC, Intel Xeon).", "melt and quench of the insulator on the channel with PET-MAD, 10 runs (229 atoms): 606 to 1,008 s each on 16 vCPUs (AMD EPYC, Intel Xeon).", "r²SCAN relaxation of the stack in our DFT code, 10 runs (229 atoms): 385 to 1,187 s each on 16 vCPUs (Intel Xeon)."]}